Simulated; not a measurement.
{"formula": "Sc5Mg2Rh2Cu", "space_group": "P4/mbm", "property": "electric field gradients and quadrupole couplings", "method": {"name": "r²SCAN", "program": "dft", "known_error": "In our tests on 74 crystals, 83 quadrupole couplings of various elements lay typically 10% from the measured ones, and within 25% four times in five, though small ones can be far off."}, "notes": ["The gradients are for atoms at rest. Vzz is the tensor's principal value of largest size. A coupling is the size of eQVzz/h, for the isotope's tabulated quadrupole moment Q (Stone, IAEA, INDC(NDS)-0833, 2021). A site's number counts its element's sites in the structure's order."], "caution": "Some of these results are doubtful; see the notes after them.", "values": {"sites": {"Sc1": {"Vzz_1e21_V_per_m2": 4.62, "asymmetry": 0.01, "isotope": "45Sc", "quadrupole_coupling_size_MHz": 24.6, "highest_NQR_line_MHz": 5.27}, "Sc2": {"Vzz_1e21_V_per_m2": 3.37, "asymmetry": 0.19, "isotope": "45Sc", "quadrupole_coupling_size_MHz": 17.9, "highest_NQR_line_MHz": 3.82}, "Mg": {"Vzz_1e21_V_per_m2": -0.41, "asymmetry": 0.3, "isotope": "25Mg", "quadrupole_coupling_size_MHz": 1.97, "highest_NQR_line_MHz": 0.581}, "Rh": {"Vzz_1e21_V_per_m2": -6.09, "asymmetry": 0.94}, "Cu": {"Vzz_1e21_V_per_m2": -0.44, "asymmetry": 0.0, "Vzz_axis": "along c", "isotope": "63Cu", "quadrupole_coupling_size_MHz": 2.34, "highest_NQR_line_MHz": 1.17}}}, "structure": {"cell": {"a": 11.027, "c": 3.346}, "sites": [["Sc", "2c", 0, 0.5, 0.5], ["Sc", "8j", 0.067, 0.1975, 0.5], ["Mg", "4g", 0.1768, 0.6768, 0], ["Rh", "4g", 0.3678, 0.8678, 0], ["Cu", "2a", 0, 0, 0]], "relaxed_in": "r²SCAN", "starting_structure": "a calculated one from the Alexandria database"}, "ground_state": {"method": "r²SCAN", "program": "dft", "energy_above_hull_meV_per_atom": 54, "magnetic_order": "none"}, "notes_on_the_results": {"notes": ["By Löwdin's projections, Cu's d orbitals hold 9.71 electrons, and dxy + dx²−y² − (dxz + dyz)/2 − dz² is +0.01, with z along the axis of Vzz. These counts move charge from anions to cations, so they compare only between sites with like neighbours, and to about 0.03 electron. A positive imbalance makes Vzz more positive, but uneven p orbitals, which aren't counted, often outweigh it.", "At Sc1, Sc2, Mg and Rh, a coarser mesh of k-points may change the gradient by up to a quarter, or by 0.04 × 10²¹ V/m² where it is small.", "Where the asymmetry is near 1, Vzz's sign and axis say little."]}, "run_times": {"this_property": ["r²SCAN single point with electric field gradients, 2 runs (20 atoms): 20 s (256 k-points) and 32 s (500 k-points) on 16 vCPUs (Intel Xeon).", "r²SCAN single point (20 atoms, 256 k-points): 40 s on 16 vCPUs (Intel Xeon).", "Together these used 25 vCPU-minutes."]}}